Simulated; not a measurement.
{"subject": "A step of wet etching: the Si–N bond of Si(NHSiH₃)₂(NH₂)–NHSiH₃, attacked in water by H₂PO₄⁻, with 3 further water molecules", "context": "The cluster is a free molecule that stands for one site of silicon nitride, with no lattice to hold it. The etchant is met in hot phosphoric acid. Clusters and etchants are crossed systematically, so this needn't be a workable etch, and one step's rate isn't a film's etch rate.", "cluster_smiles": "N[Si:1](N[SiH3])(N[SiH3])[NH:2][SiH3]", "etchant_smiles": "[O-:3]P(O)(O)=O", "numbered_atoms": "1 is the centre, 2 leaves it, and 3 or an atom like it attacks. Protons on N, O, S and halogens are free to move, so the names are of the starting forms.", "total_charge": -1, "method": {"search": "A learned potential (OrbMol-v2), with a correction for the solvent that we fitted to DFT, searched at random for the complexes, intermediates and saddles, with protons passing directly or by way of the other molecules. It kept only paths on which the named etchant breaks the named bond, though a water may bind the centre too, and which leave the cluster's other bonds whole. So an attack by another of the molecules, on another bond or on a capping group may be faster. Most of that search ran on a quicker network that we taught to copy the potential, which then refined the lowest. All structures are closed shells, so no path by way of radicals, or of the solid's own electrons and holes, was searched.", "structures_and_vibrations": "B3LYP-D4 in PySCF, in a C-PCM continuum of water with SMD's radii (but at least 2 Å for metals), then converged the lowest candidates, followed each saddle downhill to both its ends by relaxations in short steps, and gave the vibrations, by differences of its forces. Its basis is def2-SVP on H to F, and def2-TZVP on heavier atoms without the main groups' f functions, with diffuse functions on N, chalcogens and halogens. Every structure, vibration and energy here is from DFT or beyond. ", "energies": "Final energies are single points by PySCF, in the def2-TZVPD basis with density fitting, in SMD's continuum of water at 25 °C, with SMD18's radii for Br and I and at least 2 Å for each metal. Elements past Kr have def2's scalar-relativistic core potentials, and there is no other relativity, no spin–orbit coupling and no counterpoise correction. The second continuum is C-PCM, with 1.2 times the van der Waals radii (1.32 Å for H, and at least 2.4 Å for metals) and no surface tensions. The values in a vacuum are on the same structures. There most ions with two or more negative charges don't bind their last electrons, which only the basis holds in. CCSD(T) is a composite estimate of its basis limit in a vacuum, with ωB97M-V's solvation energy added: Hartree–Fock in quadruple zeta, MP2's correlation extrapolated from triple and quadruple zeta (both by PySCF), and Psi4's DLPNO-CCSD(T) less its local MP2 in triple zeta, with its normal cut-offs, but for a tight one on pairs and looser ones on triples. The bases are jun-cc-pV(n+d)Z for H, B to F and Al to Cl, cc-pwCVnZ for the d block, and aug-cc-pwCVnZ less its highest diffuse shell for the heavier p block, with core potentials from Cu on. The d block's outer cores and the heavier p block's d shells are correlated, and other cores are frozen. On 14 small reactions of ours, the local approximation was 0.014 eV (0.6% of their mean size) from canonical CCSD(T) on average, and at most 0.04 eV (3%), and bound every complex a little too weakly.", "charges_and_bond_orders": "Charges, Wiberg's bond orders (both in intrinsic atomic orbitals) and frontier levels are ωB97M-V's in SMD. Atoms are numbered by their lines in that point's own structure, and angles are in degrees.", "free_energies": "A free energy adds to each method's energy the zero-point and thermal terms of a rigid rotor and harmonic oscillator, with Grimme's free-rotor entropy for soft modes, at 1 mol/L. Each state is the lowest arrangement that was found for it, with no symmetry number or entropy of conformers, so values are for one bond. Changes of conformer and of hydrogen bonds, the moves of protons away from an intermediate's centre or within the reactants' and products' complexes, and a metal's uptake of water are all taken to be fast.", "barriers_and_rates": "The barrier is the largest rise in free energy along the path, from the separate reactants, their complex, or any intermediate that is reached before that rise's top. B3LYP-D4, with estimated thermal terms, judges which minima off the path are so reached. But where such a minimum seemed deep enough to raise the barrier, and its way in lay within about 30 kJ/mol of that top, ωB97M-V at 25 °C settles it for all methods. Every method's barrier is along the path that is lowest by ωB97M-V, which needn't be its own lowest. Rates are Eyring's, with no tunnelling or recrossing. The continuum is that of pure water at 25 °C at every temperature, which is a rough stand-in for a hot or concentrated bath, and its own entropy is counted in the energy. Bringing molecules together costs a gas's entropy here, so a barrier from the separate reactants probably grows too fast with temperature, by roughly 15 kJ/mol in 100 K, and these rates give no reliable activation energy."}, "known_errors": "These calculations missed their check against measurements, in every method. On 31 measured rates of molecules in water, ωB97M-V's barriers are 13 kJ/mol (17%) off on average, which is over a hundredfold in rate. It orders 49 of 53 clearly different pairs of molecules' rates rightly, but its differences are about as far off as the measured ones are large. Against 19 etch rates of Si, Ge and their compounds, each taken as one site's barrier, it's 27 kJ/mol (30%) off, and orders only 16 of 21 clear pairs rightly, so it doesn't predict selectivities. Its 22 activation energies are 30 kJ/mol (51%) too low on average. No molecule tested an oxidation, fluoride's attack on Si, or any bond of Si or Ge but Si–O, and nothing tested HfO₂, ZrO₂, a low-k film or any III–V compound but AlN. For Si–N bonds, ωB97M-V's barriers are 38 kJ/mol (40%) too low on average against six etch rates of silicon nitride, and they wrongly make it faster than silica in dilute HF. In our own tests, three new searches in place of the one, with an earlier and less thorough way of following them up, moved 102 barriers by 4 kJ/mol (6%) on average, 13 of them by over 10, and by at most 26. Converging and vibrating the structures again in a triple-zeta basis on every atom moved 21 smaller cases' barriers by 1.2 kJ/mol (1.4%) on average, and by at most 4. The forces leave out the grid's response. Adding it, on a finer grid, moved 34 structures' free energies by 0.3 kJ/mol on average (0.4% of a typical barrier), and by at most 3.", "separate_reactants": {"about": "The zero of every level is the cluster alone at 1 mol/L, and the etchant together with its waters at 1 mol/L, each in the continuum.", "cluster": {"centre": "Si2", "centre's_charge": 1.76, "centre's_neighbours": [{"atoms": "Si2–N7", "group": "NH(Si), which leaves", "length_ang": 1.724, "bond_order": 0.75, "charge": -1.2, "hydrogen_bonds_accepted": 0}, {"atoms": "Si2–N1", "group": "NH₂", "length_ang": 1.716, "bond_order": 0.82, "charge": -1.05, "hydrogen_bonds_accepted": 0, "angle_from_the_leaving_atom": 110}, {"atoms": "Si2–N3", "group": "NH(Si)", "length_ang": 1.729, "bond_order": 0.73, "charge": -1.2, "hydrogen_bonds_accepted": 0, "angle_from_the_leaving_atom": 106}, {"atoms": "Si2–N5", "group": "NH(Si)", "length_ang": 1.72, "bond_order": 0.76, "charge": -1.19, "hydrogen_bonds_accepted": 0, "angle_from_the_leaving_atom": 109}], "highest_filled_eV": -9.426, "lowest_empty_eV": 0.859}, "etchant_with_its_waters": {"molecules": "H₂PO₄⁻ + 3 H₂O", "highest_filled_eV": -10.132}}, "mechanism": "associative: the centre takes a new group, and the bond breaks afterwards", "lowest_path_found": [{"point": "the reactants' complex", "molecules": "Si₄H₁₅N₄⁺ + HPO₄²⁻ + 3 H₂O", "free_energy_at_25_C_kJ_per_mol": {"ωB97M-V": 20.1, "PBE0-D3(BJ)": 8.4, "r²SCAN-D4": 10.1, "LC-ωPBE-D3(BJ)": 12.5, "ωB97M-V in C-PCM": 29.7}, "energy_without_thermal_terms_by_ωB97M-V_kJ_per_mol": -41.0, "centre": "Si2", "centre's_charge": 1.77, "centre's_neighbours": [{"atoms": "Si2–N7", "group": "NH(Si), which leaves", "length_ang": 1.704, "bond_order": 0.8, "charge": -1.19, "hydrogen_bonds_accepted": 0}, {"atoms": "Si2–N1", "group": "NH₃", "length_ang": 1.814, "bond_order": 0.58, "charge": -0.82, "hydrogen_bonds_accepted": 0, "angle_from_the_leaving_atom": 108}, {"atoms": "Si2–N3", "group": "NH(Si)", "length_ang": 1.692, "bond_order": 0.82, "charge": -1.21, "hydrogen_bonds_accepted": 0, "angle_from_the_leaving_atom": 111}, {"atoms": "Si2–N5", "group": "NH(Si)", "length_ang": 1.703, "bond_order": 0.81, "charge": -1.19, "hydrogen_bonds_accepted": 0, "angle_from_the_leaving_atom": 110}]}, {"point": "saddle 1", "what": "Between the two ends of its descents, Si2–O11 forms.", "unstable_mode_per_cm": "56i", "that_mode_mostly_changes": ["Si2–O11"], "free_energy_at_25_C_kJ_per_mol": {"ωB97M-V": 37.0, "PBE0-D3(BJ)": 36.0, "r²SCAN-D4": 32.2, "LC-ωPBE-D3(BJ)": 33.3, "ωB97M-V in C-PCM": 50.7}, "energy_without_thermal_terms_by_ωB97M-V_kJ_per_mol": -40.6, "centre": "Si2", "centre's_charge": 1.73, "centre's_neighbours": [{"atoms": "Si2–N7", "group": "NH(Si), which leaves", "length_ang": 1.749, "bond_order": 0.74, "charge": -1.18, "hydrogen_bonds_accepted": 0}, {"atoms": "Si2–N1", "group": "NH₃", "length_ang": 1.854, "bond_order": 0.54, "charge": -0.79, "hydrogen_bonds_accepted": 0, "angle_from_the_leaving_atom": 101}, {"atoms": "Si2–N3", "group": "NH(Si)", "length_ang": 1.708, "bond_order": 0.81, "charge": -1.17, "hydrogen_bonds_accepted": 0, "angle_from_the_leaving_atom": 102}, {"atoms": "Si2–N5", "group": "NH(Si)", "length_ang": 1.708, "bond_order": 0.83, "charge": -1.16, "hydrogen_bonds_accepted": 0, "angle_from_the_leaving_atom": 102}, {"atoms": "Si2–O11", "group": "O(P)", "length_ang": 2.407, "bond_order": 0.16, "charge": -1.02, "hydrogen_bonds_accepted": 1, "angle_from_the_leaving_atom": 177}]}, {"point": "intermediate 1", "what": "an adduct", "molecules": "Si₄H₁₆PN₄O₄⁻ + 3 H₂O", "free_energy_at_25_C_kJ_per_mol": {"ωB97M-V": -3.7, "PBE0-D3(BJ)": -3.6, "r²SCAN-D4": -6.2, "LC-ωPBE-D3(BJ)": -10.4, "ωB97M-V in C-PCM": 10.9}, "energy_without_thermal_terms_by_ωB97M-V_kJ_per_mol": -84.2, "centre": "Si2", "centre's_charge": 1.7, "centre's_neighbours": [{"atoms": "Si2–N7", "group": "NH(Si), which leaves", "length_ang": 1.754, "bond_order": 0.72, "charge": -1.17, "hydrogen_bonds_accepted": 1}, {"atoms": "Si2–N1", "group": "NH₃", "length_ang": 2.082, "bond_order": 0.38, "charge": -0.77, "hydrogen_bonds_accepted": 0, "angle_from_the_leaving_atom": 89}, {"atoms": "Si2–N3", "group": "NH(Si)", "length_ang": 1.751, "bond_order": 0.73, "charge": -1.16, "hydrogen_bonds_accepted": 1, "angle_from_the_leaving_atom": 118}, {"atoms": "Si2–N5", "group": "NH(Si)", "length_ang": 1.737, "bond_order": 0.76, "charge": -1.17, "hydrogen_bonds_accepted": 0, "angle_from_the_leaving_atom": 120}, {"atoms": "Si2–O11", "group": "O(P)", "length_ang": 1.776, "bond_order": 0.51, "charge": -0.98, "hydrogen_bonds_accepted": 0, "angle_from_the_leaving_atom": 95}]}, {"point": "saddle 2", "what": "Between the two ends of its descents, H33 moves from O12 to N7.", "unstable_mode_per_cm": "1017i", "that_mode_mostly_changes": ["N7–H33", "O12–H33"], "free_energy_at_25_C_kJ_per_mol": {"ωB97M-V": 9.5, "PBE0-D3(BJ)": 2.5, "r²SCAN-D4": -2.4, "LC-ωPBE-D3(BJ)": -2.9, "ωB97M-V in C-PCM": 27.8}, "energy_without_thermal_terms_by_ωB97M-V_kJ_per_mol": -59.1, "centre": "Si2", "centre's_charge": 1.71, "centre's_neighbours": [{"atoms": "Si2–N7", "group": "NH(Si), which leaves", "length_ang": 1.829, "bond_order": 0.58, "charge": -1.06, "hydrogen_bonds_accepted": 1}, {"atoms": "Si2–N1", "group": "NH₃", "length_ang": 2.059, "bond_order": 0.39, "charge": -0.76, "hydrogen_bonds_accepted": 0, "angle_from_the_leaving_atom": 87}, {"atoms": "Si2–N3", "group": "NH(Si)", "length_ang": 1.727, "bond_order": 0.79, "charge": -1.17, "hydrogen_bonds_accepted": 0, "angle_from_the_leaving_atom": 116}, {"atoms": "Si2–N5", "group": "NH(Si)", "length_ang": 1.727, "bond_order": 0.8, "charge": -1.17, "hydrogen_bonds_accepted": 0, "angle_from_the_leaving_atom": 115}, {"atoms": "Si2–O13", "group": "O(P)", "length_ang": 1.755, "bond_order": 0.54, "charge": -1.0, "hydrogen_bonds_accepted": 0, "angle_from_the_leaving_atom": 92}], "other_changing_bonds": [{"atoms": "N7–H33", "length_ang": 1.291, "bond_order": 0.42}, {"atoms": "O12–H33", "length_ang": 1.221, "bond_order": 0.41}]}, {"point": "intermediate 2", "what": "an adduct", "molecules": "Si₄H₁₆PN₄O₄⁻ + 3 H₂O", "free_energy_at_25_C_kJ_per_mol": {"ωB97M-V": 8.3, "PBE0-D3(BJ)": 7.2, "r²SCAN-D4": 3.2, "LC-ωPBE-D3(BJ)": -0.3, "ωB97M-V in C-PCM": 27.9}, "energy_without_thermal_terms_by_ωB97M-V_kJ_per_mol": -69.5, "centre": "Si2", "centre's_charge": 1.73, "centre's_neighbours": [{"atoms": "Si2–N7", "group": "NH₂(Si), which leaves", "length_ang": 2.016, "bond_order": 0.41, "charge": -0.94, "hydrogen_bonds_accepted": 0}, {"atoms": "Si2–N1", "group": "NH₃", "length_ang": 1.969, "bond_order": 0.45, "charge": -0.77, "hydrogen_bonds_accepted": 0, "angle_from_the_leaving_atom": 175}, {"atoms": "Si2–N3", "group": "NH(Si)", "length_ang": 1.726, "bond_order": 0.79, "charge": -1.17, "hydrogen_bonds_accepted": 0, "angle_from_the_leaving_atom": 90}, {"atoms": "Si2–N5", "group": "NH(Si)", "length_ang": 1.741, "bond_order": 0.73, "charge": -1.18, "hydrogen_bonds_accepted": 0, "angle_from_the_leaving_atom": 91}, {"atoms": "Si2–O13", "group": "O(P)", "length_ang": 1.654, "bond_order": 0.7, "charge": -0.99, "hydrogen_bonds_accepted": 0, "angle_from_the_leaving_atom": 86}]}, {"point": "saddle 3", "what": "Between the two ends of its descents, Si2–N7 breaks.", "unstable_mode_per_cm": "142i", "that_mode_mostly_changes": ["Si2–N7"], "free_energy_at_25_C_kJ_per_mol": {"ωB97M-V": 15.7, "PBE0-D3(BJ)": 16.8, "r²SCAN-D4": 11.7, "LC-ωPBE-D3(BJ)": 11.7, "ωB97M-V in C-PCM": 31.8}, "energy_without_thermal_terms_by_ωB97M-V_kJ_per_mol": -53.6, "centre": "Si2", "centre's_charge": 1.77, "centre's_neighbours": [{"atoms": "Si2–N7", "group": "NH₂(Si), which leaves", "length_ang": 2.532, "bond_order": 0.17, "charge": -0.99, "hydrogen_bonds_accepted": 0}, {"atoms": "Si2–N1", "group": "NH₃", "length_ang": 1.89, "bond_order": 0.51, "charge": -0.78, "hydrogen_bonds_accepted": 0, "angle_from_the_leaving_atom": 173}, {"atoms": "Si2–N3", "group": "NH(Si)", "length_ang": 1.704, "bond_order": 0.82, "charge": -1.17, "hydrogen_bonds_accepted": 0, "angle_from_the_leaving_atom": 82}, {"atoms": "Si2–N5", "group": "NH(Si)", "length_ang": 1.706, "bond_order": 0.78, "charge": -1.19, "hydrogen_bonds_accepted": 0, "angle_from_the_leaving_atom": 86}, {"atoms": "Si2–O13", "group": "O(P)", "length_ang": 1.628, "bond_order": 0.75, "charge": -0.98, "hydrogen_bonds_accepted": 0, "angle_from_the_leaving_atom": 79}]}, {"point": "the products' complex", "molecules": "Si₃H₁₁PN₃O₄⁻ + SiH₅N + 3 H₂O", "free_energy_at_25_C_kJ_per_mol": {"ωB97M-V": -20.0, "PBE0-D3(BJ)": -24.2, "r²SCAN-D4": -26.2, "LC-ωPBE-D3(BJ)": -21.0, "ωB97M-V in C-PCM": -16.0}, "energy_without_thermal_terms_by_ωB97M-V_kJ_per_mol": -78.4, "centre": "Si2", "centre's_charge": 1.79, "centre's_neighbours": [{"atoms": "Si2–N7", "group": "NH₂(Si), which leaves", "length_ang": 4.835, "bond_order": 0, "charge": -0.99, "hydrogen_bonds_accepted": 1}, {"atoms": "Si2–N1", "group": "NH₂", "length_ang": 1.728, "bond_order": 0.77, "charge": -1.02, "hydrogen_bonds_accepted": 1}, {"atoms": "Si2–N3", "group": "NH(Si)", "length_ang": 1.701, "bond_order": 0.82, "charge": -1.19, "hydrogen_bonds_accepted": 0}, {"atoms": "Si2–N5", "group": "NH(Si)", "length_ang": 1.712, "bond_order": 0.78, "charge": -1.19, "hydrogen_bonds_accepted": 0}, {"atoms": "Si2–O13", "group": "O(P)", "length_ang": 1.661, "bond_order": 0.67, "charge": -0.98, "hydrogen_bonds_accepted": 0}]}], "barrier": {"at_25_C_kJ_per_mol": {"ωB97M-V": 37.0, "PBE0-D3(BJ)": 36.0, "r²SCAN-D4": 32.2, "LC-ωPBE-D3(BJ)": 33.3}, "range_over_the_methods_kJ_per_mol": 18.5, "that_range_as_percent_of_ωB97M-V's_barrier": 50, "by_ωB97M-V_it_runs": "from the separate reactants to saddle 1", "its_parts_by_ωB97M-V_kJ_per_mol": {"energy_in_a_vacuum": -65.2, "the_continuum": 24.6, "zero_point_energy": 18.4, "thermal_enthalpy": -3.1, "minus_T_times_entropy": 62.3}, "the_same_rise_by_the_structures'_B3LYP-D4_kJ_per_mol": 41.5}, "rates": [{"celsius": 25, "barrier_by_ωB97M-V_kJ_per_mol": 37.0, "log10_of_the_rate_per_second_with_1_mol_per_L_of_etchant": {"ωB97M-V": 6.3, "PBE0-D3(BJ)": 6.5, "r²SCAN-D4": 7.2, "LC-ωPBE-D3(BJ)": 7.0, "ωB97M-V in C-PCM": 3.9}, "log10_of_the_dilute_rate_constant_from_the_separate_reactants_by_ωB97M-V_L_per_mol_s": 6.3}, {"celsius": 80, "barrier_by_ωB97M-V_kJ_per_mol": 48.9, "log10_of_the_rate_per_second_with_1_mol_per_L_of_etchant": {"ωB97M-V": 5.6, "PBE0-D3(BJ)": 5.8, "r²SCAN-D4": 6.3, "LC-ωPBE-D3(BJ)": 6.2, "ωB97M-V in C-PCM": 3.6}}, {"celsius": 160, "barrier_by_ωB97M-V_kJ_per_mol": 66.5, "log10_of_the_rate_per_second_with_1_mol_per_L_of_etchant": {"ωB97M-V": 4.9, "PBE0-D3(BJ)": 5.1, "r²SCAN-D4": 5.5, "LC-ωPBE-D3(BJ)": 5.4, "ωB97M-V in C-PCM": 3.3}}], "net_reaction": {"about": "That bond's reaction with the neutral reagent, between separate molecules in the continuum with no explicit water, each at 1 mol/L but for water, which is pure. The form of N[Si](N[SiH3])(N[SiH3])OP(=O)(O)O that is used has NH₃(Si) and O(P) in place of the named form's NH₂(Si) and OH(P), since none was found that is clearly lower by ωB97M-V. Against eight measured equilibria, ωB97M-V's net reactions are 28 kJ/mol (109%) too favourable for the four in which HF replaces a borate's OH, and 6 (47%) off on average for the rest.", "smiles": "N[Si](N[SiH3])(N[SiH3])N[SiH3] + O=P(O)(O)O >> N[SiH3] + N[Si](N[SiH3])(N[SiH3])OP(=O)(O)O", "free_energy_at_25_C_kJ_per_mol": {"ωB97M-V": -59.3, "PBE0-D3(BJ)": -60.3, "r²SCAN-D4": -65.7, "LC-ωPBE-D3(BJ)": -60.6, "CCSD(T)": -60.9, "ωB97M-V in C-PCM": -51.6}, "energy_without_thermal_terms_by_ωB97M-V_kJ_per_mol": -71.2}, "other_saddles_or_held_points": {"about": "These are the structures' own B3LYP-D4 energies, with no thermal terms, above the reactants' complex. None is on the paths above.", "list": [{"between": ["the products' complex", "an adduct"], "is_a_saddle": true, "energy_kJ_per_mol": 10.2, "changing_bonds_ang": ["Si–N 2.38"]}]}, "starts_in_the_search": 10429, "series": ["Si(NH₂)–NHSiH₃, with NH₂ or NHSiH₃ on the centre, in which what changes is the number of NHSiH₃ groups on the centre", "Si(NHSiH₃)₂(NH₂)–NHSiH₃ with each etchant"], "structures_ang": {"the separate cluster": ["N -1.683 1.967 0.838", "Si -0.598 0.756 0.290", "N 0.693 1.296 -0.725", "Si 1.184 0.576 -2.216", "N 0.126 0.011 1.661", "Si 1.791 -0.418 1.836", "N -1.451 -0.433 -0.621", "Si -1.485 -2.130 -0.303", "H -1.323 2.717 1.427", "H -2.371 2.342 0.186", "H 1.184 2.150 -0.459", "H 2.419 1.266 -2.667", "H 1.474 -0.873 -2.068", "H 0.166 0.707 -3.294", "H -0.473 -0.176 2.466", "H 2.691 0.764 1.925", "H 2.274 -1.250 0.705", "H 1.926 -1.196 3.094", "H -2.026 -0.116 -1.403", "H -2.265 -2.776 -1.390", "H -2.129 -2.464 0.996", "H -0.123 -2.722 -0.276"], "the reactants' complex": ["N 0.286 0.034 1.745", "Si -0.993 -0.789 0.756", "N -0.870 -0.098 -0.784", "Si -2.148 0.455 -1.802", "N -2.497 -0.534 1.512", "Si -3.718 -1.731 1.810", "N -0.640 -2.455 0.708", "Si -0.313 -3.373 -0.727", "O 4.167 0.970 -0.903", "P 2.955 0.052 -0.871", "O 2.613 -0.468 0.524", "O 3.455 -1.247 -1.749", "O 1.734 0.624 -1.594", "O -0.255 2.816 1.514", "O 3.816 3.539 -0.262", "O 1.100 3.115 -0.800", "H 1.244 -0.118 1.284", "H 0.346 -0.312 2.709", "H 0.093 0.128 -1.112", "H -2.699 1.776 -1.390", "H -3.274 -0.512 -1.798", "H -1.619 0.590 -3.182", "H -2.744 0.424 1.766", "H -4.083 -2.460 0.570", "H -3.278 -2.739 2.808", "H -4.912 -1.024 2.332", "H -0.565 -2.966 1.590", "H 0.931 -2.937 -1.412", "H -0.157 -4.789 -0.316", "H -1.422 -3.266 -1.707", "H 0.115 1.066 1.783", "H 4.279 4.062 -0.933", "H 2.769 -1.933 -1.803", "H -1.195 2.930 1.306", "H 0.220 2.960 0.649", "H 1.275 2.187 -1.116", "H 2.005 3.438 -0.590", "H 3.982 2.584 -0.514"], "saddle 1": ["N 1.508 -0.040 1.880", "Si 0.427 -1.076 0.787", "N 0.876 -0.824 -0.842", "Si 1.239 -2.039 -2.016", "N -1.146 -1.187 1.444", "Si -2.341 0.023 1.791", "N 1.073 -2.670 1.105", "Si 2.692 -3.255 1.223", "O 1.027 2.738 -0.657", "P -0.058 2.501 0.530", "O -0.587 1.062 0.346", "O 0.762 2.607 1.807", "O -1.162 3.535 0.386", "O -3.175 3.226 -1.333", "O -1.966 0.799 -1.981", "O 0.212 1.927 -3.115", "H 2.486 -0.052 1.567", "H 1.507 -0.409 2.838", "H 0.690 0.102 -1.221", "H 0.209 -3.108 -2.088", "H 1.303 -1.354 -3.332", "H 2.545 -2.705 -1.775", "H -1.365 -2.097 1.848", "H -3.156 0.525 0.662", "H -3.319 -0.754 2.626", "H -1.915 1.135 2.671", "H 0.375 -3.349 1.416", "H 3.604 -2.162 0.804", "H 2.930 -4.447 0.368", "H 3.040 -3.647 2.617", "H -1.486 0.788 -1.112", "H 1.235 0.982 1.940", "H -3.981 3.131 -0.805", "H -2.439 3.350 -0.666", "H -0.614 1.458 -2.818", "H -2.542 1.592 -1.883", "H 0.718 2.467 -1.563", "H 0.794 1.228 -3.448"], "intermediate 1": ["N 1.014 1.982 1.605", "Si 0.455 0.198 0.688", "N -0.967 0.233 1.709", "Si -2.007 -1.121 2.015", "N 1.958 -0.449 1.271", "Si 2.421 -2.109 1.369", "N 0.398 1.029 -0.856", "Si 0.525 2.677 -1.363", "O -1.196 -3.347 -1.024", "P -0.460 -2.076 -1.317", "O -0.014 -1.382 0.028", "O -1.157 -1.050 -2.192", "O 0.910 -2.505 -2.047", "O 2.524 -0.337 -2.267", "O -2.997 1.821 0.205", "O -3.549 0.053 -1.862", "H 1.546 -1.749 -2.175", "H 1.896 2.375 1.262", "H -1.000 0.931 2.451", "H -1.307 -2.346 2.476", "H -2.922 -0.695 3.110", "H -2.843 -1.474 0.845", "H 2.608 0.177 1.741", "H 1.421 -2.973 2.047", "H 3.665 -2.142 2.188", "H 2.743 -2.738 0.065", "H -0.201 0.496 -1.504", "H 0.242 2.729 -2.818", "H -0.411 3.601 -0.666", "H 1.896 3.194 -1.113", "H 3.307 -0.450 -1.707", "H -2.266 1.352 0.660", "H 0.313 2.727 1.548", "H 1.915 0.232 -1.735", "H 1.158 1.815 2.606", "H -3.219 1.229 -0.551", "H -3.739 0.480 -2.710", "H -2.661 -0.388 -1.986"], "saddle 2": ["N 1.694 -0.758 2.277", "Si 0.296 -0.663 0.769", "N -0.916 -0.795 1.992", "Si -2.624 -0.811 1.701", "N 1.130 -1.928 -0.059", "Si 2.579 -2.840 0.148", "N 0.910 1.025 0.425", "Si 0.181 2.370 1.329", "O -0.342 -1.234 -2.790", "P -0.892 -0.077 -1.976", "O -2.271 0.382 -2.398", "O 0.137 1.118 -1.950", "O -0.964 -0.507 -0.443", "O 2.277 -1.325 -3.396", "O -3.376 2.475 -1.171", "O -0.965 3.670 -2.074", "H 1.504 -0.049 2.993", "H 2.662 -0.590 1.982", "H -0.650 -0.940 2.963", "H -3.086 -1.931 0.845", "H -3.252 -0.996 3.040", "H -3.155 0.455 1.141", "H 0.683 -2.125 -0.958", "H 2.566 -3.629 1.409", "H 2.706 -3.766 -1.002", "H 3.792 -1.979 0.210", "H -1.852 3.435 -1.729", "H 0.822 3.623 0.872", "H 0.413 2.198 2.783", "H -1.265 2.381 1.039", "H 1.688 -1.655 2.775", "H 2.519 -2.259 -3.324", "H 0.595 1.166 -0.819", "H 1.312 -1.295 -3.153", "H -3.291 2.314 -0.219", "H -2.986 1.659 -1.597", "H 1.934 1.087 0.458", "H -0.514 2.795 -2.095"], "intermediate 2": ["N -1.466 -0.899 -1.275", "Si 0.153 -0.143 -0.447", "N 0.588 -1.659 0.254", "Si 0.004 -3.278 0.060", "N 0.807 0.321 -1.993", "Si 2.207 -0.342 -2.758", "N 1.703 0.727 0.505", "Si 2.103 2.384 -0.059", "O -1.704 1.777 2.478", "P -2.145 1.085 1.191", "O -3.123 1.916 0.366", "O -2.606 -0.355 1.406", "O -0.792 0.998 0.288", "O 0.626 0.754 3.213", "O -1.133 -1.546 3.374", "O -2.871 1.504 -2.255", "H -1.330 -1.668 -1.936", "H -1.948 -0.143 -1.794", "H 1.361 -1.624 0.916", "H -1.386 -3.454 0.555", "H 0.001 -3.684 -1.371", "H 0.907 -4.171 0.822", "H 0.114 0.671 -2.658", "H 1.961 -1.652 -3.423", "H 2.708 0.598 -3.792", "H 3.252 -0.553 -1.726", "H 2.548 0.145 0.451", "H 3.108 2.264 -1.134", "H 0.892 3.081 -0.521", "H 2.692 3.108 1.092", "H -2.131 -1.190 -0.546", "H -0.242 1.211 2.992", "H 1.442 0.747 1.512", "H 1.009 1.251 3.950", "H -1.696 -1.156 2.655", "H -0.417 -0.887 3.468", "H -2.225 2.148 -2.580", "H -2.977 1.713 -1.280"], "saddle 3": ["N -1.595 -0.937 -1.332", "Si -0.022 -0.197 -0.590", "N 0.587 -1.617 0.128", "Si 0.076 -3.276 0.064", "N 0.759 0.325 -2.014", "Si 2.128 -0.411 -2.772", "N 1.925 0.831 0.660", "Si 2.295 2.413 0.011", "O -1.654 1.797 2.427", "P -2.132 1.114 1.154", "O -3.094 1.963 0.333", "O -2.608 -0.321 1.360", "O -0.782 0.993 0.221", "O 0.560 0.691 3.373", "O -1.165 -1.592 3.308", "O -3.013 1.380 -2.264", "H -1.465 -1.710 -1.993", "H -2.101 -0.182 -1.845", "H 1.406 -1.486 0.717", "H -1.323 -3.443 0.531", "H 0.136 -3.808 -1.323", "H 0.991 -4.051 0.932", "H 0.301 1.072 -2.538", "H 1.821 -1.756 -3.329", "H 2.565 0.471 -3.881", "H 3.238 -0.582 -1.803", "H 2.742 0.215 0.654", "H 3.133 2.235 -1.197", "H 1.049 3.131 -0.331", "H 3.054 3.254 0.978", "H -2.241 -1.232 -0.584", "H -0.267 1.166 3.061", "H 1.555 0.841 1.620", "H 0.812 1.122 4.202", "H -1.716 -1.178 2.595", "H -0.470 -0.920 3.459", "H -2.422 2.021 -2.688", "H -3.065 1.666 -1.305"], "the products' complex": ["N 0.213 1.073 -2.988", "Si -0.239 0.785 -1.345", "N -1.630 -0.195 -1.387", "Si -2.912 -0.371 -0.241", "N -0.502 2.130 -0.320", "Si 0.621 2.846 0.785", "N 0.465 -0.695 3.204", "Si -1.009 0.154 3.611", "O 1.699 -2.257 -1.392", "P 1.672 -1.324 -0.215", "O 0.573 -1.876 0.794", "O 2.975 -1.069 0.492", "O 1.119 0.110 -0.669", "O 3.310 0.435 2.703", "O 0.858 -1.561 -3.868", "O -1.754 -2.327 -3.577", "H 1.073 1.603 -3.135", "H -0.512 1.456 -3.596", "H -1.678 -0.870 -2.162", "H -4.036 -1.059 -0.925", "H -2.541 -1.182 0.949", "H -3.371 0.951 0.248", "H -1.351 2.671 -0.489", "H 1.914 3.181 0.131", "H 0.007 4.097 1.294", "H 0.931 1.969 1.935", "H 0.676 -1.475 3.831", "H -1.450 0.962 2.456", "H -2.029 -0.874 3.929", "H -0.860 1.060 4.782", "H 0.515 -1.400 1.698", "H -2.236 -2.054 -4.372", "H 1.317 -0.123 3.139", "H 3.194 -0.118 1.886", "H 1.211 -1.871 -2.995", "H 0.661 -0.607 -3.690", "H -0.807 -2.100 -3.765", "H 3.912 -0.076 3.263"]}, "run_times": ["search by a learned potential (OrbMol-v2) plus a model of solvation (38 atoms): 1,388 s on 32 vCPUs (AMD EPYC).", "convergence of saddles, with the descents to their ends, by B3LYP-D4 in C-PCM water, in PySCF, 5 runs (38 atoms): 1,382 to 3,694 s each on 16 vCPUs (AMD EPYC).", "relaxation of the lowest candidates by B3LYP-D4 in C-PCM water, in PySCF, 4 runs (38 atoms): 934 to 1,256 s each on 16 vCPUs (AMD EPYC).", "vibrations by B3LYP-D4 in C-PCM water, in PySCF, 14 runs (38 atoms): 951 to 1,511 s each on 32 vCPUs (AMD EPYC, Intel Xeon).", "def2-TZVPD single points in PySCF, in four functionals in SMD water, and in ωB97M-V also in C-PCM and a vacuum, 8 runs (38 atoms): 1,418 to 2,346 s each on 8 vCPUs (AMD EPYC, Intel Xeon).", "search by a learned potential (OrbMol-v2) plus a model of solvation, 3 runs (16 to 23 atoms): 412 to 445 s each on 16 vCPUs (AMD EPYC).", "relaxation of the lowest candidates by B3LYP-D4 in C-PCM water, in PySCF, 2 runs (22 to 23 atoms): 413 to 446 s each on 8 vCPUs (AMD EPYC).", "vibrations by B3LYP-D4 in C-PCM water, in PySCF, 3 runs (16 to 23 atoms): 207 to 610 s each on 16 vCPUs (AMD EPYC).", "relaxation of the lowest candidates by B3LYP-D4 in C-PCM water, in PySCF, 3 runs (7 to 16 atoms): 19 to 199 s each on 4 vCPUs (AMD EPYC).", "search by a learned potential (OrbMol-v2) plus a model of solvation, 2 runs (7 to 8 atoms): 22 to 161 s each on 4 vCPUs (AMD EPYC).", "vibrations by B3LYP-D4 in C-PCM water, in PySCF, 2 runs (7 to 8 atoms): 32 to 79 s each on 4 vCPUs (AMD EPYC).", "def2-TZVPD single points in PySCF, in four functionals in SMD water, and in ωB97M-V also in C-PCM and a vacuum, 5 runs (7 to 23 atoms): 45 to 832 s each on 4 vCPUs (AMD EPYC)."]}